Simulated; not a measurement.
{"formula": "EuB6", "space_group": "Pm-3m", "property": "relaxed structure and ground state", "method": {"name": "rVV10", "program": "VASP 6.6.1", "in_general": "The crystal is relaxed with density functional theory in VASP, a plane-wave PAW code, using rVV10, a nonlocal van der Waals functional, with spin. DFT starts from a learned potential's guess (PET-MAD or PET-OMat) where that lies near the starting structure, and from the starting structure too where the guess goes far. A few collinear magnetic orders are tried wherever a moment survives, and the relaxation keeps the starting symmetry unless such an order lowers it. All this is at 0 K, for perfectly ordered crystals, without zero-point energy, spin–orbit coupling or a Hubbard U. VASP gives the energies, forces and stresses, and our own optimiser moves the atoms and the cell, with the stress corrected for the finite cutoff."}, "notes": ["Eu's 4f electrons are in the valence. Functionals often place such levels poorly, and we haven't tested rVV10 on them."], "caution": "Some of these results are doubtful; see the notes after them.", "structure": {"cell": {"a": 4.152}, "sites": [["Eu", "1a", 0, 0, 0], ["B", "6f", 0.2009, 0.5, 0.5]], "relaxed_in": "rVV10", "starting_structure": "a measured one from the Crystallography Open Database", "before_relaxation": {"space_group": "Pm-3m", "cell": {"a": 4.19}, "sites": [["Eu", "1a", 0, 0, 0], ["B", "6f", 0.2043, 0.5, 0.5]]}}, "values": {"volume_Å3_per_atom": 10.22, "density_g_per_cm3": 5.03, "formation_energy_eV_per_atom": -0.5, "band_gap_eV": 0.0, "magnetic_order": "ferromagnetic", "net_spin_moment_μB_per_formula_unit": 6.82, "largest_atomic_spin_moment_μB": 6.65}, "measured": ["Measured at an unlisted temperature: a = 4.190 Å (Tarascon et al., Solid State Communications, 1981; COD 1008905). The relaxed volume is 2.7% smaller. In the measured cell, the relaxed fractional coordinates put every atom within 0.02 Å of its measured place."], "notes_on_the_results": {"notes": ["Relaxed EuB₆: space group Pm-3m, 7 atoms in the primitive cell, 10.22 Å³ per atom, 5.03 g/cm³", "Neighbours: Eu has 24 B at 3.05 Å. B has 5 B (1 at 1.67 and 4 at 1.76 Å) and 4 Eu at 3.05 Å.", "Formation energy: −0.500 eV per atom, from bcc Eu (space group Im-3m, antiferromagnetic in rVV10) and α-rhombohedral B (space group R-3m).", "Magnetism: undecided, since the lowest states are too close to rank with confidence. One has opposed spins and no net moment, and the results here are for another, which is ferromagnetic, with a net moment of 6.82 μB per formula unit (μ₀M = 1.111 T). The moments within atomic spheres, whose radii are about 0.4 of each atom's shortest bond and so grow with it, are Eu 6.65 μB.", "This is the lowest state found from four collinear starts. On the structure relaxed from parallel spins, rougher runs with fewer k-points give the states these energies in meV per Eu, by the share of Eu–Eu pairs that are opposed: parallel, 0; 2/3 at 4.15 Å, +0.8; 1/3 at 4.15 Å, +1.1; all at 4.15 Å, +6.9. With the full k-points, and relaxed only where that promised a gain, the best other state lies 0.5 meV per Eu higher.", "Band gap (rVV10): none, so it is a metal. The density of states at the Fermi level, averaged over about 0.1 eV, is 0.36 per eV per atom. Its spin polarisation is 86%, in favour of the majority spin."]}, "run_times": {"this_calculation": ["VASP, rVV10 single point, 9 runs (spin-polarised): from 22 s (7 atoms, 54 k-points, light settings) to 2.8 min (14 atoms, 432 k-points) on 16 vCPUs, summing to 10 min.", "The learned potential PET-OMat, finite-difference Hessian to precondition DFT's relaxation (7 atoms): 11 s on 4 vCPUs (AMD EPYC).", "VASP, rVV10 relaxation (7 atoms, 256 k-points, spin-polarised, 3 steps): 88 s on 16 vCPUs (Intel Xeon).", "VASP, rVV10 single point with band energies (7 atoms, 864 k-points, bands at 78 k-points, spin-polarised): 80 s on 16 vCPUs (AMD EPYC).", "Together these used 3.5 vCPU-hours."]}}